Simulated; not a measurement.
{"formula": "PtGeSe", "space_group": "Pca2_1", "property": "Seebeck coefficient against doping and temperature", "of": {"carriers": "electrons"}, "method": {"name": "Boltzmann equation at a constant relaxation time, on HSE06's bands with spin–orbit coupling, as our own script fitted them to its levels and r²SCAN's", "program": "The DFT code and BoltzTraP2 26.3.1", "known_error": "In our tests on 16 doped crystals with gaps under 1 eV in r²SCAN, it missed 66 measured coefficients by 20 μV/K in the median, and nine in ten by under 70."}, "notes": ["BoltzTraP2 interpolated the bands from 594 k-points that symmetry leaves distinct, and misses further points near the edges by about 4 meV.", "Each mass is that of one parabolic band with as many electrons and the same conductivity or Seebeck coefficient. Those are of the electrons alone, and count the undoped crystal's own among them.", "The values without an axis are for grains of all orientations side by side.", "While one sign of carrier conducts, the coefficient depends on how the relaxation time changes with energy, and not on its length. The second set of values has scattering in proportion to the density of states, which in doped crystals missed measurements by more, nearly always falling short, and sometimes had the wrong sign.", "Doping only moves the Fermi level in the static crystal's bands, which is crude at 10²¹ per cm³. Phonon drag and polarons are left out, and whether the crystal can be so doped or so heated isn't calculated."], "caution": "Some of these results are doubtful; see the notes after them.", "structure": {"cell": {"a": 6.054, "b": 6.111, "c": 6.025}, "sites": [["Pt", "4a", -0.0095, 0.2605, 0], ["Ge", "4a", 0.1177, 0.6253, 0.1212], ["Se", "4a", 0.1166, 0.1368, 0.3886]], "relaxed_in": "r²SCAN", "starting_structure": "a measured one from the Crystallography Open Database"}, "values": {"net_doping_per_cm3": [1e+18, 1e+19, 1e+20, 1e+21], "seebeck_coefficient_microvolt_per_K": {"300 K": [-355, -181, -70, -31], "600 K": [-481, -291, -135, -61], "900 K": [-483, -365, -193, -88]}, "seebeck_coefficient_with_scattering_by_density_of_states_microvolt_per_K": {"300 K": [-278, -102, -23, -3], "600 K": [-383, -194, -51, -1], "900 K": [-432, -258, -90, -2]}, "seebeck_coefficient_by_axis_microvolt_per_K": {"a": {"300 K": [-355, -181, -62, -32], "600 K": [-476, -285, -129, -61], "900 K": [-478, -360, -190, -89]}, "b": {"300 K": [-354, -181, -74, -32], "600 K": [-484, -294, -143, -64], "900 K": [-458, -373, -202, -93]}, "c": {"300 K": [-355, -183, -74, -30], "600 K": [-484, -293, -135, -57], "900 K": [-505, -364, -190, -84]}}, "conductivity_over_relaxation_time_1e18_per_ohm_m_s": {"300 K": [0.15, 1.5, 13, 60], "600 K": [0.13, 1.3, 11, 59], "900 K": [0.12, 1.1, 9.4, 56]}, "conductivity_over_relaxation_time_by_axis_1e18_per_ohm_m_s": {"a": {"300 K": [0.15, 1.5, 12, 58], "600 K": [0.13, 1.3, 11, 56], "900 K": [0.12, 1.0, 9.0, 53]}, "b": {"300 K": [0.12, 1.2, 10, 56], "600 K": [0.11, 1.0, 9.1, 55], "900 K": [0.11, 0.89, 8.0, 52]}, "c": {"300 K": [0.18, 1.7, 15, 67], "600 K": [0.16, 1.5, 13, 66], "900 K": [0.15, 1.3, 11, 63]}}, "undoped_seebeck_coefficient_microvolt_per_K": {"600 K": -192, "900 K": -130}, "undoped_seebeck_coefficient_with_scattering_by_density_of_states_microvolt_per_K": {"600 K": -587, "900 K": -415}, "undoped_seebeck_coefficient_by_axis_microvolt_per_K": {"a": {"600 K": -188, "900 K": -130}, "b": {"600 K": 23, "900 K": 4}, "c": {"600 K": -405, "900 K": -257}}, "undoped_conductivity_over_relaxation_time_1e18_per_ohm_m_s": {"600 K": 0.0016, "900 K": 0.056}, "undoped_conductivity_over_relaxation_time_by_axis_1e18_per_ohm_m_s": {"a": {"600 K": 0.0016, "900 K": 0.055}, "b": {"600 K": 0.0016, "900 K": 0.055}, "c": {"600 K": 0.0016, "900 K": 0.059}}, "undoped_carriers_of_each_sign_per_cm3": {"600 K": 7700000000000000.0, "900 K": 3.3e+17}, "fermi_level_above_the_conduction_band_bottom_eV": {"300 K": [-0.04, 0.04, 0.18, 0.44], "600 K": [-0.14, -0.02, 0.15, 0.43], "900 K": [-0.28, -0.11, 0.1, 0.41]}, "conductivity_mass_in_electron_masses": {"300 K": [0.19, 0.19, 0.22, 0.47], "600 K": [0.21, 0.22, 0.25, 0.48], "900 K": [0.26, 0.26, 0.3, 0.5]}, "seebeck_mass_in_electron_masses": {"300 K": [0.34, 0.38, 0.52, 1.0], "600 K": [0.45, 0.47, 0.57, 1.0], "900 K": [0.56, 0.57, 0.65, 1.0]}, "highest_power_factor_over_relaxation_time_1e10_W_per_m_K2_s": {"300 K": 6.7, "600 K": 22, "900 K": 44}, "doping_at_that_power_factor_per_cm3": {"300 K": 5e+19, "600 K": 1e+21, "900 K": 1e+21}, "seebeck_coefficient_at_that_power_factor_microvolt_per_K": {"300 K": -96, "600 K": -61, "900 K": -90}, "with_a_coefficient_of_at_least_100_microvolt_per_K": {"highest_power_factor_over_relaxation_time_1e10_W_per_m_K2_s": {"300 K": 6.7, "600 K": 20, "900 K": 44}, "doping_at_that_power_factor_per_cm3": {"300 K": 5e+19, "600 K": 2e+20, "900 K": 7e+20}, "seebeck_coefficient_at_that_power_factor_microvolt_per_K": {"300 K": -102, "600 K": -108, "900 K": -101}}, "gap_of_these_bands_eV": 0.86}, "ground_state": {"method": "r²SCAN", "program": "dft", "energy_above_hull_meV_per_atom": 0, "magnetic_order": "none"}, "notes_on_the_results": {"notes": ["The bands are r²SCAN's, corrected by a fit to HSE06's own levels at 38 k-points. Near the edges the fit misses a point that is left out of it by about 4 meV, on average.", "The bands have a gap of 0.86 eV, against a gap of 0.61 eV in r²SCAN with spin–orbit coupling.", "Within 0.3 eV of their bottom, the conduction bands have minima at a point near k = (0.4, 0.5, 0.4) (4 valleys, in one spin–orbit branch), at a point near k = (0.4, 0.5, 0.38) (4 valleys, in one spin–orbit branch, 0.07 eV higher), at a point near k = (0, 0.12, 0) (2 valleys, in one spin–orbit branch, 0.22 eV higher), at a point near k = (0.5, 0.5, 0.38) (2 valleys, in one spin–orbit branch, 0.23 eV higher) and further off at other points. Here k is in the reciprocal axes of the conventional cell. Valleys with a barrier of under 15 meV between them count as one. Where the coupling parts the spins, a valley that is named for a point may lie beside it.", "The undoped crystal's own electrons and holes change the coefficient by 10 μV/K or more up to 10¹⁸ per cm³ at 900 K, and the second set's often at heavier doping and lower temperature too. Those values hang on the gap, and on giving electrons and holes the same relaxation time.", "The undoped values hang on the gap, and the coefficient above all on the assumption that electrons and holes have the same relaxation time. At 600 K they hold only for a perfect crystal, since a real one's defects can outnumber so few carriers. At 300 K the gap is too wide for the sums to give them.", "The highest power factor is sought among the dopings of 10¹⁷ to 10²¹ per cm³ that give the coefficient the carriers' own sign, and leave the Fermi level within 0.5 eV of the gap. At 600 K it is still rising at one of those limits. At 300, 600 and 900 K its coefficient is under 100 μV/K in size, so the carriers' own conduction of heat would leave a poor thermoelectric.", "The remaining notes are on the crystal's structure and ground state.", "At its size, the gap in r²SCAN is typically 20 to 40% too narrow, by our tests, and can be under half the real one."]}, "run_times": {"this_property": ["r²SCAN+SOC single point with band energies, 13 runs (12 atoms, 96 k-points): from 27 s (bands at 8 k-points) to 77 s (bands at 81 k-points) on 16 vCPUs (AMD EPYC), summing to 12 min.", "Gaussian-process model of a hybrid's correction to the bands, 3 runs: 5 to 6 s each on 4 vCPUs (AMD EPYC), summing to 16 s.", "HSE06+SOC single point with band energies, 5 runs (12 atoms, 3×3×3 k-mesh, bands at 6 k-points, light settings): 2.2 to 2.6 min each on 32 vCPUs (AMD EPYC), summing to 12 min.", "BoltzTraP2, band interpolation and Boltzmann transport (12 atoms, 22 bands, 594 irreducible k-points): 34 s on 4 vCPUs (AMD EPYC).", "BoltzTraP2, band interpolation and search for valleys (12 atoms, 22 bands, 594 irreducible k-points): 22 s on 4 vCPUs (AMD EPYC).", "Together these used 9.6 vCPU-hours."]}}